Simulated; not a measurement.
{"series": "A molecule parts over two of the surface's atoms (the proton's relay: none; the surface: AlN(10-10), with one F on each top Al and one H on each top N; the site: 1; the cation's halogens: F; the atoms to which its halves are drawn: Al and NH)", "what_changes": "the etchant", "about": "These values are gathered from the members' own records, and the series may have further members that aren't given here. A pair of members is compared in the methods that have both. The methods disagree on it if two put it in opposite orders, each by more than any stated margin, and it's otherwise too close to tell if one is within that margin. Signs are counted likewise. A percentage is null where the mean size is within the margin. Agreement between methods doesn't show that they're right.", "quantities": [{"quantity": "the barrier from the lowest earlier minimum on the surface to the saddle, in eV", "methods_and_checks": ["Plane-wave PAW DFT on slabs in VASP 6.6.1, with no zero-point terms. A learned potential proposed the structures, r²SCAN+rVV10 converged them, and any other method is a single point on those. This sort of step hasn't been checked against measurements. Where 17 saddles from the same search were set against experiments, mostly for small molecules on silicon and metals, r²SCAN+rVV10's energy from the gas was off by 0.38 eV on average (70% of their mean size), and too low in 16. These checks, and any counts of repeated searches, are from calculations in our DFT code, another code. The quickest 26 of 28 steps that were searched afresh in both codes had the same sort of outcome, though in one a search found only a part of the path. Their r²SCAN+rVV10 barriers and other energies differed by a mean 0.018 eV (under 2%), and by at most 0.05 eV but for two reaction energies (0.13 and 0.28 eV), whose searches probably found different products. The other 2 weren't compared. RPBE has no dispersion term, so can put a state that dispersion binds, as it does a large adsorbed molecule, far too high. The methods' agreement is therefore also counted without it."], "members": [{"member": "HCl", "r²SCAN+rVV10": 2.2, "HSE06-D3(BJ)": 2.25, "rev-vdW-DF2": 2.17, "RPBE": 2.48}, {"member": "HF", "r²SCAN+rVV10": 1.69, "HSE06-D3(BJ)": 1.82, "rev-vdW-DF2": 1.67, "RPBE": 1.91}], "agreement": {"margin": 0.03, "all methods but RPBE": {"on_each_member's_sign": {"agree": 2, "disagree": 0}, "on_each_pair's_order": {"agree": 1, "disagree": 0}}, "all methods": {"on_each_member's_sign": {"agree": 2, "disagree": 0}, "on_each_pair's_order": {"agree": 1, "disagree": 0}}, "HSE06-D3(BJ) against r²SCAN+rVV10": {"on_each_member's_sign": {"agree": 2, "disagree": 0}, "on_each_pair's_order": {"agree": 1, "disagree": 0}, "mean_difference": 0.09, "mean_absolute_difference_as_percent_of_the_mean_size": 4.6, "mean_absolute_difference_in_changes_between_members_as_percent_of_their_mean_size": 15.7}, "rev-vdW-DF2 against r²SCAN+rVV10": {"on_each_member's_sign": {"agree": 2, "disagree": 0}, "on_each_pair's_order": {"agree": 1, "disagree": 0}, "mean_difference": -0.025, "mean_absolute_difference_as_percent_of_the_mean_size": 1.3, "mean_absolute_difference_in_changes_between_members_as_percent_of_their_mean_size": 2.0}, "RPBE against r²SCAN+rVV10": {"on_each_member's_sign": {"agree": 2, "disagree": 0}, "on_each_pair's_order": {"agree": 1, "disagree": 0}, "mean_difference": 0.25, "mean_absolute_difference_as_percent_of_the_mean_size": 12.9, "mean_absolute_difference_in_changes_between_members_as_percent_of_their_mean_size": 11.8}}}, {"quantity": "the largest rise on the whole way from the reactants to the products, any desorption included, in eV", "methods_and_checks": ["Plane-wave PAW DFT on slabs in VASP 6.6.1, with no zero-point terms. A learned potential proposed the structures, r²SCAN+rVV10 converged them, and any other method is a single point on those. This sort of step hasn't been checked against measurements. Where 17 saddles from the same search were set against experiments, mostly for small molecules on silicon and metals, r²SCAN+rVV10's energy from the gas was off by 0.38 eV on average (70% of their mean size), and too low in 16. These checks, and any counts of repeated searches, are from calculations in our DFT code, another code. The quickest 26 of 28 steps that were searched afresh in both codes had the same sort of outcome, though in one a search found only a part of the path. Their r²SCAN+rVV10 barriers and other energies differed by a mean 0.018 eV (under 2%), and by at most 0.05 eV but for two reaction energies (0.13 and 0.28 eV), whose searches probably found different products. The other 2 weren't compared. RPBE has no dispersion term, so can put a state that dispersion binds, as it does a large adsorbed molecule, far too high. The methods' agreement is therefore also counted without it."], "members": [{"member": "HCl", "r²SCAN+rVV10": 2.2, "HSE06-D3(BJ)": 2.25, "rev-vdW-DF2": 2.17, "RPBE": 2.48}, {"member": "HF", "r²SCAN+rVV10": 1.69, "HSE06-D3(BJ)": 1.82, "rev-vdW-DF2": 1.67, "RPBE": 1.91}], "agreement": {"margin": 0.03, "all methods but RPBE": {"on_each_member's_sign": {"agree": 2, "disagree": 0}, "on_each_pair's_order": {"agree": 1, "disagree": 0}}, "all methods": {"on_each_member's_sign": {"agree": 2, "disagree": 0}, "on_each_pair's_order": {"agree": 1, "disagree": 0}}, "HSE06-D3(BJ) against r²SCAN+rVV10": {"on_each_member's_sign": {"agree": 2, "disagree": 0}, "on_each_pair's_order": {"agree": 1, "disagree": 0}, "mean_difference": 0.09, "mean_absolute_difference_as_percent_of_the_mean_size": 4.6, "mean_absolute_difference_in_changes_between_members_as_percent_of_their_mean_size": 15.7}, "rev-vdW-DF2 against r²SCAN+rVV10": {"on_each_member's_sign": {"agree": 2, "disagree": 0}, "on_each_pair's_order": {"agree": 1, "disagree": 0}, "mean_difference": -0.025, "mean_absolute_difference_as_percent_of_the_mean_size": 1.3, "mean_absolute_difference_in_changes_between_members_as_percent_of_their_mean_size": 2.0}, "RPBE against r²SCAN+rVV10": {"on_each_member's_sign": {"agree": 2, "disagree": 0}, "on_each_pair's_order": {"agree": 1, "disagree": 0}, "mean_difference": 0.25, "mean_absolute_difference_as_percent_of_the_mean_size": 12.9, "mean_absolute_difference_in_changes_between_members_as_percent_of_their_mean_size": 11.8}}}, {"quantity": "the saddle's energy from the gas, in eV", "methods_and_checks": ["Plane-wave PAW DFT on slabs in VASP 6.6.1, with no zero-point terms. A learned potential proposed the structures, r²SCAN+rVV10 converged them, and any other method is a single point on those. This sort of step hasn't been checked against measurements. Where 17 saddles from the same search were set against experiments, mostly for small molecules on silicon and metals, r²SCAN+rVV10's energy from the gas was off by 0.38 eV on average (70% of their mean size), and too low in 16. These checks, and any counts of repeated searches, are from calculations in our DFT code, another code. The quickest 26 of 28 steps that were searched afresh in both codes had the same sort of outcome, though in one a search found only a part of the path. Their r²SCAN+rVV10 barriers and other energies differed by a mean 0.018 eV (under 2%), and by at most 0.05 eV but for two reaction energies (0.13 and 0.28 eV), whose searches probably found different products. The other 2 weren't compared. RPBE has no dispersion term, so can put a state that dispersion binds, as it does a large adsorbed molecule, far too high. The methods' agreement is therefore also counted without it."], "members": [{"member": "HCl", "r²SCAN+rVV10": 1.77, "HSE06-D3(BJ)": 1.83, "rev-vdW-DF2": 1.8, "RPBE": 2.49}, {"member": "HF", "r²SCAN+rVV10": 1.12, "HSE06-D3(BJ)": 1.34, "rev-vdW-DF2": 1.21, "RPBE": 1.76}], "agreement": {"margin": 0.03, "all methods but RPBE": {"on_each_member's_sign": {"agree": 2, "disagree": 0}, "on_each_pair's_order": {"agree": 1, "disagree": 0}}, "all methods": {"on_each_member's_sign": {"agree": 2, "disagree": 0}, "on_each_pair's_order": {"agree": 1, "disagree": 0}}, "HSE06-D3(BJ) against r²SCAN+rVV10": {"on_each_member's_sign": {"agree": 2, "disagree": 0}, "on_each_pair's_order": {"agree": 1, "disagree": 0}, "mean_difference": 0.14, "mean_absolute_difference_as_percent_of_the_mean_size": 9.7, "mean_absolute_difference_in_changes_between_members_as_percent_of_their_mean_size": 24.6}, "rev-vdW-DF2 against r²SCAN+rVV10": {"on_each_member's_sign": {"agree": 2, "disagree": 0}, "on_each_pair's_order": {"agree": 1, "disagree": 0}, "mean_difference": 0.06, "mean_absolute_difference_as_percent_of_the_mean_size": 4.2, "mean_absolute_difference_in_changes_between_members_as_percent_of_their_mean_size": 9.2}, "RPBE against r²SCAN+rVV10": {"on_each_member's_sign": {"agree": 2, "disagree": 0}, "on_each_pair's_order": {"agree": 1, "disagree": 0}, "mean_difference": 0.68, "mean_absolute_difference_as_percent_of_the_mean_size": 47.1, "mean_absolute_difference_in_changes_between_members_as_percent_of_their_mean_size": 12.3}}}, {"quantity": "the adsorption energy, in eV", "methods_and_checks": ["Plane-wave PAW DFT on slabs in VASP 6.6.1, with no zero-point terms. A learned potential proposed the structures, r²SCAN+rVV10 converged them, and any other method is a single point on those. This sort of step hasn't been checked against measurements. Where 17 saddles from the same search were set against experiments, mostly for small molecules on silicon and metals, r²SCAN+rVV10's energy from the gas was off by 0.38 eV on average (70% of their mean size), and too low in 16. These checks, and any counts of repeated searches, are from calculations in our DFT code, another code. The quickest 26 of 28 steps that were searched afresh in both codes had the same sort of outcome, though in one a search found only a part of the path. Their r²SCAN+rVV10 barriers and other energies differed by a mean 0.018 eV (under 2%), and by at most 0.05 eV but for two reaction energies (0.13 and 0.28 eV), whose searches probably found different products. The other 2 weren't compared. RPBE has no dispersion term, so can put a state that dispersion binds, as it does a large adsorbed molecule, far too high. The methods' agreement is therefore also counted without it."], "members": [{"member": "HCl", "r²SCAN+rVV10": -0.43, "HSE06-D3(BJ)": -0.42, "rev-vdW-DF2": -0.37, "RPBE": 0.01}, {"member": "HF", "r²SCAN+rVV10": -0.57, "HSE06-D3(BJ)": -0.48, "rev-vdW-DF2": -0.46, "RPBE": -0.15}], "agreement": {"margin": 0.03, "all methods but RPBE": {"on_each_member's_sign": {"agree": 2, "disagree": 0}, "on_each_pair's_order": {"agree": 1, "disagree": 0}}, "all methods": {"on_each_member's_sign": {"agree": 1, "disagree": 0, "too_close_to_tell": 1}, "on_each_pair's_order": {"agree": 1, "disagree": 0}}, "HSE06-D3(BJ) against r²SCAN+rVV10": {"on_each_member's_sign": {"agree": 2, "disagree": 0}, "on_each_pair's_order": {"agree": 1, "disagree": 0}, "mean_difference": 0.05, "mean_absolute_difference_as_percent_of_the_mean_size": 10.0, "mean_absolute_difference_in_changes_between_members_as_percent_of_their_mean_size": 57.1}, "rev-vdW-DF2 against r²SCAN+rVV10": {"on_each_member's_sign": {"agree": 2, "disagree": 0}, "on_each_pair's_order": {"agree": 1, "disagree": 0}, "mean_difference": 0.085, "mean_absolute_difference_as_percent_of_the_mean_size": 17.0, "mean_absolute_difference_in_changes_between_members_as_percent_of_their_mean_size": 35.7}, "RPBE against r²SCAN+rVV10": {"on_each_member's_sign": {"agree": 1, "disagree": 0, "too_close_to_tell": 1}, "on_each_pair's_order": {"agree": 1, "disagree": 0}, "mean_difference": 0.43, "mean_absolute_difference_as_percent_of_the_mean_size": 86.0, "mean_absolute_difference_in_changes_between_members_as_percent_of_their_mean_size": 14.3}}}, {"quantity": "the reaction energy, in eV", "methods_and_checks": ["Plane-wave PAW DFT on slabs in VASP 6.6.1, with no zero-point terms. A learned potential proposed the structures, r²SCAN+rVV10 converged them, and any other method is a single point on those. This sort of step hasn't been checked against measurements. Where 17 saddles from the same search were set against experiments, mostly for small molecules on silicon and metals, r²SCAN+rVV10's energy from the gas was off by 0.38 eV on average (70% of their mean size), and too low in 16. These checks, and any counts of repeated searches, are from calculations in our DFT code, another code. The quickest 26 of 28 steps that were searched afresh in both codes had the same sort of outcome, though in one a search found only a part of the path. Their r²SCAN+rVV10 barriers and other energies differed by a mean 0.018 eV (under 2%), and by at most 0.05 eV but for two reaction energies (0.13 and 0.28 eV), whose searches probably found different products. The other 2 weren't compared. RPBE has no dispersion term, so can put a state that dispersion binds, as it does a large adsorbed molecule, far too high. The methods' agreement is therefore also counted without it."], "members": [{"member": "HCl", "note": "It's to the lowest product found, which is at another bond or site than the path. The path's own is +1.57 eV in r²SCAN+rVV10. The lowest product also has Al87–N94 and Al90–F97 formed, and Al87–N93 parted, which its energy includes.", "r²SCAN+rVV10": 1.34, "HSE06-D3(BJ)": 1.4, "rev-vdW-DF2": 1.42, "RPBE": 2.15}, {"member": "HF", "r²SCAN+rVV10": 0.85, "HSE06-D3(BJ)": 1.01, "rev-vdW-DF2": 0.99, "RPBE": 1.51}], "agreement": {"margin": 0.03, "all methods but RPBE": {"on_each_member's_sign": {"agree": 2, "disagree": 0}, "on_each_pair's_order": {"agree": 1, "disagree": 0}}, "all methods": {"on_each_member's_sign": {"agree": 2, "disagree": 0}, "on_each_pair's_order": {"agree": 1, "disagree": 0}}, "HSE06-D3(BJ) against r²SCAN+rVV10": {"on_each_member's_sign": {"agree": 2, "disagree": 0}, "on_each_pair's_order": {"agree": 1, "disagree": 0}, "mean_difference": 0.11, "mean_absolute_difference_as_percent_of_the_mean_size": 10.0, "mean_absolute_difference_in_changes_between_members_as_percent_of_their_mean_size": 20.4}, "rev-vdW-DF2 against r²SCAN+rVV10": {"on_each_member's_sign": {"agree": 2, "disagree": 0}, "on_each_pair's_order": {"agree": 1, "disagree": 0}, "mean_difference": 0.11, "mean_absolute_difference_as_percent_of_the_mean_size": 10.0, "mean_absolute_difference_in_changes_between_members_as_percent_of_their_mean_size": 12.2}, "RPBE against r²SCAN+rVV10": {"on_each_member's_sign": {"agree": 2, "disagree": 0}, "on_each_pair's_order": {"agree": 1, "disagree": 0}, "mean_difference": 0.735, "mean_absolute_difference_as_percent_of_the_mean_size": 67.1, "mean_absolute_difference_in_changes_between_members_as_percent_of_their_mean_size": 30.6}}}]}